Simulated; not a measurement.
{"formula": "Mg5CdS6", "space_group": "C2/m", "property": "point defect", "of": {"defect": "Li on Cd's site"}, "method": {"name": "DD-RSH-CAM supercell at one k-point, with the atoms held where r²SCAN left them after a search in PBEsol, and corrected for its size", "program": "VASP 6.6.1, with our DFT code for the band gap and the permittivities, and pydefect 0.10.1 for the correction", "known_error": "Four deep acceptors' levels were 0.4 to 1.2 eV deeper than measured."}, "notes": ["Charges from +1 to −1 were calculated, in a supercell of 48 atoms whose images lie 9.8 Å apart. There, at one mean-value k-point, away from Γ, VASP relaxed nine defect structures with PBEsol, and then, with r²SCAN, the best at each charge that the defect held. A relaxation stops, often at its first step in the second functional, once it is predicted to gain under 4 meV more in the first or 8 meV in the second, and that gain is counted. One that runs out of steps may have up to 50 meV left. The size correction (after Kumagai and Oba) uses a static permittivity of 16.6 to 16.9 by axis.", "This Li has no valence electron left to give once the defect's charge is −1, so at +1 the further holes are on the host's atoms. Only the nearest neighbours are listed, so longer bonds may be left out.", "The remaining notes are on the crystal's structure and ground state.", "The gap in r²SCAN is typically 20 to 30% too narrow, by our tests."], "values": {"host_band_gap_eV": 3.68, "stable_charges": [1, -1], "transition_levels": [{"charges": "+1/-1", "above_valence_band_eV": 0.57, "below_conduction_band_eV": 3.12}]}, "structure": {"cell": {"a": 6.436, "b": 11.143, "c": 6.434, "beta": 109.52}, "sites": [["Mg", "2a", 0, 0, 0], ["Mg", "4g", 0, 0.3349, 0], ["Mg", "4h", 0, 0.1674, 0.5], ["Cd", "2d", 0, 0.5, 0.5], ["S", "4i", 0.244, 0, 0.7561], ["S", "8j", 0.2448, 0.1704, 0.2466]], "relaxed_in": "r²SCAN", "starting_structure": "a calculated one from the Alexandria database"}, "ground_state": {"method": "r²SCAN", "program": "our DFT code", "energy_above_hull_meV_per_atom": 26, "magnetic_order": "none"}, "notes_on_the_results": {"notes": ["VASP then ran DD-RSH-CAM on three of the defect's structures and on the perfect cell, with the atoms held. Those are the states that were stable in r²SCAN or might become so, and the hybrid hasn't tested any other charge. The valence-band top is the perfect cell's highest level, moved by r²SCAN's step from its k-point to the true top, and the gap of 3.7 eV is DD-RSH-CAM's by our DFT code. DD-RSH-CAM's share of exact exchange falls from 100% at short range to 19% at long range, which is the inverse of the crystal's electronic permittivity, and is half way between at 0.4 Å.", "As the Fermi level rises through the gap, the defect's charge goes from +1 to −1. (+1/−1) lies 0.57 eV above the valence-band top and 3.12 eV below the conduction-band bottom. It takes more than one electron at once (negative U), and there the charge 0 lies 0.54 eV higher by a hydrogen-like estimate.", "Counting from the valence-band top, the study from r²SCAN's energies, in HSE06's gap of 3.1 eV, has (+1/−1) at 0.16 eV. That puts (+1/−1) 2.91 eV below HSE06's conduction-band bottom.", "At a charge of −1, it has 6 S at 2.67 Å, where Cd had 6 S at 2.68 Å. At a charge of +1, it has 6 S at 2.42 to 2.78 Å, where Cd had 6 S at 2.68 Å, and lies 0.4 Å off the site, and 2 S atoms have moved 0.8 Å towards the defect's site, and two S have formed a bond of 2.16 Å."]}, "run_times": {"this_property": ["Our DFT code, r²SCAN DFPT permittivity and Born charges with their ground state (12 atoms, 80 k-points, further k-points of its own for the field's response): 27 s on 16 vCPUs (AMD EPYC).", "Our DFT code, RPA@r²SCAN dielectric matrix at one q-point with its ground state (12 atoms, 3 k-points, 907 empty bands, 150 eV screening cutoff): 17 s on 16 vCPUs (Intel Xeon).", "Our DFT code, DD-RSH-CAM single point (12 atoms, 36 k-points): 28 s on 16 vCPUs (AMD EPYC).", "Our DFT code, DD-RSH-CAM's screened stand-in single point with band energies (12 atoms, 36 k-points, bands at 3 k-points): 78 s on 16 vCPUs (AMD EPYC).", "Our DFT code, r²SCAN single point (12 atoms, 36 k-points): 10 s on 4 vCPUs (AMD EPYC).", "Our DFT code, HSE06 single point with band energies (12 atoms, 36 k-points, bands at 3 k-points): 44 s on 16 vCPUs (AMD EPYC).", "Our DFT code, r²SCAN single point with band energies (12 atoms, 100 k-points, bands at 4 k-points): 17 s on 4 vCPUs (AMD EPYC).", "Our DFT code, r²SCAN DFPT Γ-point phonons, permittivity and Born charges with their ground state (12 atoms, 80 k-points, further k-points of its own for the field's response): 46 s on 16 vCPUs (AMD EPYC).", "pydefect, finite-size charge corrections, 14 runs: 2 to 3 s each on 4 vCPUs (AMD EPYC), summing to 34 s.", "Its runs, timed or not, include those on the perfect crystal, and the semilocal search for the defect's structures."]}}